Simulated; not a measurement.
{"formula": "Sr3Rh8B6", "space_group": "Fmmm", "property": "surface energy and work function", "of": {"face": "(1 1 1)", "termination": "half a plane of Sr, with Rh at 0.39 Å beneath it as cut"}, "method": {"name": "r²SCAN on a slab", "program": "dft", "known_error": "In our r²SCAN tests, work functions were 0.2 eV too low on average and up to 0.7 (37 faces of 16 crystals), and five elements' mean surface energies within 21% of measurement; compounds' are untested."}, "notes": ["The surface stress is rough: in our test on one face of a metal, it went from 0.8 to 1.9 N/m with the mesh and the thickness.", "The cut leaves half of one plane on each side, and a face that ends in a whole plane can have very different values.", "The slab is bare and stoichiometric. A learned potential (PET-OMat) chose its cut and starting positions, from which r²SCAN relaxed it. A reconstruction may have been missed, and no other thickness was tried."], "structure": {"cell": {"a": 5.578, "b": 9.961, "c": 17.099}, "sites": [["Sr", "4a", 0, 0, 0], ["Sr", "8i", 0, 0, 0.1833], ["Rh", "8f", 0.25, 0.25, 0.25], ["Rh", "8i", 0, 0, 0.4132], ["Rh", "16j", 0.25, 0.25, 0.0842], ["B", "8h", 0, 0.3358, 0], ["B", "16m", 0, 0.1655, 0.331]], "relaxed_in": "r²SCAN", "starting_structure": "a measured one from the Crystallography Open Database", "slab": {"atoms": 102, "thickness_A": 14.0, "surface_cell": {"a": 8.99, "b": 11.42, "gamma": 98.7}}}, "values": {"surface_energy_J_per_m2": 1.71, "work_function_eV": 3.11, "tensile_surface_stress_averaged_over_directions_N_per_m": 1.6, "outer_atoms_move_out_from_slab_middle_A": {"Sr": 0.02}}, "ground_state": {"method": "r²SCAN", "program": "dft", "energy_above_hull_meV_per_atom": 0, "magnetic_order": "none"}, "notes_on_the_results": {"notes": ["The cut breaks 23.7 Sr–Rh (3.07 to 3.32 Å), 11.8 Rh–B (2.14 to 2.18 Å), 11.8 Rh–Rh (2.79 to 2.88 Å), 11.8 Sr–B (3.23 to 3.25 Å) and 3.9 Sr–Sr (3.13 to 3.60 Å) bonds per nm², besides 3.9 Sr–B (3.34 Å) contacts, for the two new faces together.", "Another cut of this face gives 1.7 J/m², as the mean of its two sides."]}, "run_times": {"this_property": ["The learned potential PET-OMat, first guess at the structure, which DFT may not use (17 atoms): 11 s on 4 vCPUs (AMD EPYC).", "The learned potential PET-OMat, screening and relaxations of candidate slabs, 4 runs: from 46 s (at most 184 atoms, 1 face) to 6.0 min (at most 112 atoms, 13 faces) on 16 vCPUs, summing to 9.5 min.", "r²SCAN relaxation in a fixed cell, 6 runs (cell with vacuum): from 60 s (34 atoms, 49 k-points, 6 steps) to 7.5 min (102 atoms, 20 k-points, 6 steps) on 16 vCPUs (AMD EPYC), summing to 19 min.", "r²SCAN single point, 11 runs: from 29 s (17 atoms, 800 k-points) to 6.7 min (102 atoms, 35 k-points, cell with vacuum) on 16 vCPUs (AMD EPYC), summing to 25 min.", "Together these used 14 vCPU-hours.", "These runs were for 6 cuts of its faces together."]}}